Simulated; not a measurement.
{"formula": "CaCuP", "space_group": "P6_3/mmc", "property": "relaxed structure and formation energy", "method": {"name": "r²SCAN", "program": "dft", "known_error": "On compounds other than oxides and halides in our tests, it missed measured formation enthalpies by 0.06 eV per atom and volumes by 1.6% on average. Its competing phases and elements may have used one too. Put on one zero, their energies agreed within 0.13 meV per atom in nine of ten, but about one magnetic run in fifty ended in another state."}, "notes": ["A learned potential took the relaxation's first steps, and DFT finished it. No distortion of lower symmetry was looked for, except any that an order of spins or orbitals brings, so the crystal may be unstable against one.", "The hull is built from a list of measured and predicted phases of these elements, in the same method. Most of those were relaxed by a learned potential and then loosely by DFT, which in a few left the potential's cell as it was.", "In our tests the cohesive energies of 22 transition metals missed by 0.4 eV per atom on average, and a compound carries its elements' errors in proportion.", "The formation energy is relative to fcc Ca, fcc Cu and black P (measured enthalpies usually start from red P or else from white P, which lies higher).", "The relaxed crystal is itself among the listed phases, one from the Materials Project."], "caution": "Some of these results are doubtful; see the notes after them.", "values": {"formation_energy_eV_per_atom": -0.997, "energy_above_hull_meV_per_atom": 0, "cohesive_energy_eV_per_atom": 4.12, "band_gap_eV": 0.0, "states_at_fermi_level_per_eV_per_atom": 0.04, "unenhanced_sommerfeld_coefficient_mJ_per_K2_per_mol_of_atoms": 0.09, "density_g_per_cm3": 4.07, "volume_Å3_per_atom": 18.33, "magnetic_order": "none", "dimensions_of_bonding": 3, "is_polar": false, "nearest_neighbours_Å": {"Cu–P": 2.32, "Ca–Cu": 3.04}, "neighbours": {"Ca": "6 Cu at 3.04 Å and 6 P at 3.04 Å [CaP₆ octahedron, angles 82 to 98°]", "Cu": "3 P at 2.32 Å and 6 Ca at 3.04 Å [CuP₃ trigonal plane]", "P": "3 Cu at 2.32 Å and 6 Ca at 3.04 Å"}, "shortest_distances_of_other_pairs_Å": {"Ca–Ca": 3.95}, "lowest_mixture_of_other_formulas": [{"formula": "Ca4P3", "space_group": "Pbam", "share_of_atoms": 0.467, "formation_energy_eV_per_atom": -1.341, "structure_is_by_analogy": true}, {"formula": "CaCu4P2", "space_group": "P4_2/mnm", "share_of_atoms": 0.467, "formation_energy_eV_per_atom": -0.514, "structure_is_from": "the Materials Project"}, {"formula": "Cu", "share_of_atoms": 0.067}], "energy_above_that_mixture_meV_per_atom": -131}, "measured": ["Measured on CaCuP (hexagonal, planar Cu-P sheets, P63/mmc): band gap 0.9 eV (film, optical transmission and reflection)."], "structure": {"cell": {"a": 4.01, "c": 7.895}, "sites": [["Ca", "2a", 0, 0, 0], ["Cu", "2c", "1/3", "2/3", 0.25], ["P", "2d", "1/3", "2/3", 0.75]], "relaxed_in": "r²SCAN", "before_relaxation": {"source": "a calculated one from the Materials Project", "space_group": "P6_3/mmc", "cell": {"a": 4.014, "c": 7.894}, "sites": [["Ca", "2a", 0, 0, 0], ["Cu", "2c", "1/3", "2/3", 0.25], ["P", "2d", "1/3", "2/3", 0.75]]}}, "notes_on_the_results": {"notes": ["The states at the Fermi level are averaged over about 0.1 eV. Its bands overlap so little that this average may be what gives it most of them, so they and the Sommerfeld coefficient are only rough.", "Through its 6 P, Ca shares faces with 2 Ca, edges with 6 Ca and 6 Cu, and corners with 12 Ca (Ca–P–Ca 135°) and 6 Cu. Through its 3 P, Cu shares edges with 6 Ca, and corners with 6 Ca and 6 Cu (Cu–P–Cu 120°).", "Learned potentials relaxed some other structures of this formula and put them higher, and DFT didn't calculate them. The nearest is in space group P-62m, and is estimated to lie about 155 meV per atom higher.", "No lower state came from starting with parallel spins.", "It has no gap, as the valence and conduction bands overlap, by at least 0.04 eV.", "Its bands, in r²SCAN, touch or overlap only slightly, and that functional can close a real gap."]}, "run_times": {"relaxation_and_ground_state": ["r²SCAN single point, 5 runs (6 atoms): from 6 s (108 k-points, spin-polarised) to 9 s (1,008 k-points) on 4 vCPUs (AMD EPYC), summing to 36 s.", "r²SCAN relaxation (6 atoms, 405 k-points, 4 steps): 10 s on 4 vCPUs (AMD EPYC).", "r²SCAN single point with band energies, 3 runs (6 atoms, 500 k-points): from 6 s (bands at 15 k-points) to 14 s (bands at 168 k-points) on 4 vCPUs (AMD EPYC), summing to 27 s.", "r²SCAN single point with band energies (6 atoms, 500 k-points, bands at 480 k-points): 8 s on 16 vCPUs (AMD EPYC).", "Together these used 7.0 vCPU-minutes."]}}